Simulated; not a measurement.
{"formula": "Rb3Ag3MgBr8", "space_group": "R-3m", "property": "refractive index and optical absorption", "method": {"name": "r²SCAN+rVV10 by independent particles, moved to HSE06's gap, without excitons, local fields, phonons or spin–orbit coupling", "program": "dft", "known_error": "In our tests on 54 crystals with direct gaps over 1.2 eV, it missed the refractive index measured below the gap by 3% on average, while Abbe numbers were about a quarter too high, and absorption near the edge was often only half the measured."}, "notes": ["The onsets share the error of HSE06's gap. In our tests on 80 compounds of Cu or Ag, HSE06 missed the measured gap by 0.35 eV on average, and was usually too narrow.", "The remaining notes are on the crystal's structure and ground state.", "r²SCAN+rVV10 puts Cu's and Ag's filled d levels too high, so such a compound's gap is typically 1 to 2 eV too narrow, and can close."], "caution": "Some of these results are doubtful; see the notes after them.", "values": {"refractive_index_at_long_wavelengths": 1.8, "electronic_permittivity": 3.26, "refractive_index_at_589_nm": 1.84, "refractive_index_at_589_nm_by_polarisation": {"across c": 1.85, "along c": 1.83}, "birefringence_at_long_wavelengths": 0.015, "birefringence_at_589_nm": 0.018, "abbe_number": 31, "onset_of_direct_absorption_at_1_per_μm_eV": 4.58, "onset_above_band_gap_eV": 0.81, "onset_of_direct_absorption_at_10_per_μm_eV": 5.51, "direct_absorption_at_589_nm_per_μm": 0, "efficiency_of_an_ideal_solar_cell_0.5_μm_thick_by_direct_absorption_percent": 0.0}, "structure": {"cell": {"a": 8.398, "c": 23.18}, "sites": [["Rb", "9d", 0.5, 0, 0.5], ["Ag", "9e", 0.5, 0, 0], ["Mg", "3a", 0, 0, 0], ["Br", "6c", 0, 0, 0.2671], ["Br", "18h", 0.1565, 0.8435, 0.0644]], "relaxed_in": "r²SCAN+rVV10", "starting_structure": "a calculated one from the Alexandria database"}, "ground_state": {"method": "r²SCAN+rVV10", "program": "dft", "energy_above_hull_meV_per_atom": 63, "magnetic_order": "none"}, "notes_on_the_results": {"notes": ["Every transition is moved up by 0.85 eV, which makes the least direct gap 3.87 eV, as in HSE06. The band gap in HSE06 is 3.77 eV, and without phonons nothing is absorbed between the two.", "The transition across r²SCAN+rVV10's least direct gap, at Γ, is forbidden or nearly so: its Kane energy 2|p|²/m is under 0.01 eV. The first transition at that point whose mean Kane energy is 1 eV or more lies 1.12 eV higher.", "Direct absorption that is under 1 per μm, but can still matter in a thick piece, begins at the least direct gap of 3.87 eV.", "Some polarisation reaches 1 per μm at 4.44 eV, and at 4.83 eV all of them do, a spread of 0.39 eV. By axis, it is first reached at 4.44 eV across c and 4.83 eV along c.", "Up to 11 eV, the mean ε₂, smoothed by 0.1 eV, has peaks of 4.4 at 7.6 eV, 4.5 at 8.6 eV and 4.2 at 9.6 eV.", "Spin–orbit coupling, which is left out, narrows the band gap by 0.07 eV, and may move the onsets by as much.", "The remaining notes are on the crystal's structure and ground state.", "The crystal's relaxation began in space group C2/m with 15 atoms in the primitive cell, and ended within 0.03 Å of the higher symmetry of space group R-3m."]}, "run_times": {"this_property": ["HSE06 single point with band energies (15 atoms, 3×3×3 k-mesh, bands at 6 k-points): 30 s on 16 vCPUs (Intel Xeon).", "r²SCAN+rVV10 single point with independent-particle optics (15 atoms, 36 k-points, 157 bands, k·p interpolation between the k-points): 1.8 min on 4 vCPUs (Intel Xeon).", "r²SCAN+rVV10 single point with independent-particle optics (15 atoms, 36 k-points, 1 k-point for the optics, 34 empty bands): 63 s on 4 vCPUs (Intel Xeon).", "Together these used 19 vCPU-minutes."]}}